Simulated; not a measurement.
{"material": "ZnO with Na on 8.33% of the cation sites and Al on 8.33% of the cation sites, stress-free", "wanted": "its permittivity, stiffness and piezoelectric constants", "series": ["ZnO with 4 Na on cation sites and 4 X on cation sites, in a cell of 48 formula units, stress-free: the element X changes", "ZnO with n Na on cation sites and n Al on cation sites, in a cell of 48 formula units, stress-free: the number n changes"], "method": "Plane-wave PAW DFT in our DFT code, at 0 K, in a neutral periodic cell of 48 formula units, Zn40Na4Al4O48, with a smooth cutoff centred at 570 eV (510 in HSE06). Structures were searched with the learned potential PET-MAD, and relaxed on the forces of r²SCAN+rVV10. The cations are in one fixed quasi-random arrangement. The cell's a and c are relaxed, and it keeps its hexagonal shape. Values in r²SCAN, PBEsol, LDA and HSE06 are each relaxed again in that functional, on its own lattice. Gaps are between the last filled and the first empty level on four k-points that include Γ, after a search for lower electronic states. Optical permittivities and Born charges are by perturbation theory, on k-points that our DFT code refines. The ions' harmonic response, the stiffness and the Berry phases are by finite differences on a shifted 2×2×2 k-mesh, and in HSE06 on those four points.", "definitions": "Permittivities are relative and at fixed strain, stiffnesses are at fixed field, and piezoelectric constants are the proper ones. All are those of one domain, with no part from moving walls, hopping defects or a change of phase. Axis 3 is c, from a cation to the anion that it bonds along c, and the tensors are averaged about it. d33f = e33/C33 and e31f = e31 − e33·C13/C33 are a clamped film's, kt² = e33²/(e33² + ε₀·ε33·C33), and the sound speed is the longitudinal one at open circuit. The effective polar frequency is that at which one vibration with all the Born charges' strength would give the ions' part of the permittivity. The shifts are means along axis 3, for a field or a strain along it, and linearity is tested only there. Coordinations are Hoppe's effective ones.", "known_errors": ["Mean errors of r²SCAN+rVV10 against measurements at room temperature, with marks that were set beforehand: undoped wurtzites' stiffness, 5% on 15 values (mark 10%); undoped wurtzites' piezoelectric constants, 17% on 6 values (mark 20%); undoped wurtzites' static permittivity, 8% on 5 values (mark 15%); d33 in wurtzite alloys other than AlScN, 57% on 4 values (mark 30%), which misses; their gain in d33, 37% on 6 changes with doping (mark 50%); wurtzites' optical permittivity, 12% on 11 values (mark 10%) and 37% on 5 changes with doping (mark 50%), which misses.", "For ZnO and its alloys alone, the sizes were off by these amounts: static permittivity +12 to +18% (2 values); constants e +9 to +43% (3 values); constants d +71 to +122% (2 values); stiffness −19 to +14% (5 values); optical permittivity +13 to +20% (7 values).", "Most alloys' measured values are films' or resonators', and laboratories differ by up to about half, so that error may not all be the method's. Strained films, GaN's piezoelectric constants and hosts other than AlN, GaN and ZnO weren't checked against measurements.", "Against denser k-meshes, in three alloys, the semilocal permittivities, stiffnesses and e33 moved by 0.2% at most, and the shears' e by under 2%.", "In 8 polar cells VASP, along our DFT code's patterns of shifts, differed on average by 12.6% in the ions' part of ε33, 1.2% in e33 and 0.3% in C33.", "In 12 nitride alloys, the standard deviation between two or three quasi-random arrangements was 0 to 8% in e33, 1 to 12% in d33f and 0 to 5% in ε33."], "phases": {"wurtzite": {"static_permittivity_33": {"r²SCAN+rVV10": 9.49, "r²SCAN": 9.61, "PBEsol": 10.61, "LDA": 9.97, "HSE06": 9.19}, "static_permittivity_11": {"r²SCAN+rVV10": 8.64, "r²SCAN": 8.78, "PBEsol": 9.75, "LDA": 9.11, "HSE06": 8.33}, "optical_permittivity_33": {"r²SCAN+rVV10": 4.09, "r²SCAN": 4.05, "PBEsol": 4.75, "LDA": 4.62, "HSE06": 3.56}, "optical_permittivity_11": {"r²SCAN+rVV10": 4.04, "r²SCAN": 4.0, "PBEsol": 4.73, "LDA": 4.59, "HSE06": 3.51}, "e33_C_per_m2": {"r²SCAN+rVV10": 1.33, "r²SCAN": 1.24, "PBEsol": 1.24, "LDA": 1.35, "HSE06": 1.11}, "e31_C_per_m2": {"r²SCAN+rVV10": -0.58, "r²SCAN": -0.54, "PBEsol": -0.54, "LDA": -0.6, "HSE06": -0.47}, "e15_C_per_m2": {"r²SCAN+rVV10": -0.49, "r²SCAN": -0.45, "PBEsol": -0.45, "LDA": -0.49, "HSE06": -0.39}, "d33_pm_per_V": {"r²SCAN+rVV10": 14.6, "r²SCAN": 13.1, "PBEsol": 13.5, "LDA": 13.9, "HSE06": 11.0}, "d31_pm_per_V": {"r²SCAN+rVV10": -6.8, "r²SCAN": -6.1, "PBEsol": -6.3, "LDA": -6.5, "HSE06": -5.0}, "d15_pm_per_V": {"r²SCAN+rVV10": -13.5, "r²SCAN": -12.1, "PBEsol": -12.8, "LDA": -13.3, "HSE06": -9.5}, "d33f_pm_per_V": {"r²SCAN+rVV10": 7.05, "r²SCAN": 6.61, "PBEsol": 6.83, "LDA": 6.74, "HSE06": 6.0}, "e31f_C_per_m2": {"r²SCAN+rVV10": -1.32, "r²SCAN": -1.2, "PBEsol": -1.2, "LDA": -1.34, "HSE06": -1.03}, "thickness_coupling_kt2_percent": {"r²SCAN+rVV10": 10.0, "r²SCAN": 8.8, "PBEsol": 8.3, "LDA": 9.3, "HSE06": 7.6}, "C33_GPa": {"r²SCAN+rVV10": 188, "r²SCAN": 187, "PBEsol": 182, "LDA": 200, "HSE06": 186}, "C11_GPa": {"r²SCAN+rVV10": 193, "r²SCAN": 191, "PBEsol": 184, "LDA": 203, "HSE06": 191}, "C12_GPa": {"r²SCAN+rVV10": 118, "r²SCAN": 113, "PBEsol": 109, "LDA": 124, "HSE06": 105}, "C13_GPa": {"r²SCAN+rVV10": 105, "r²SCAN": 100, "PBEsol": 97, "LDA": 110, "HSE06": 92}, "C44_GPa": {"r²SCAN+rVV10": 36, "r²SCAN": 37, "PBEsol": 35, "LDA": 37, "HSE06": 41}, "sound_speed_along_c_km_per_s": {"r²SCAN+rVV10": 6.31, "r²SCAN": 6.28, "PBEsol": 6.17, "LDA": 6.37, "HSE06": 6.25}, "gap_eV": {"r²SCAN+rVV10": 1.19, "r²SCAN": 1.23, "PBEsol": 0.71, "LDA": 0.79, "HSE06": 2.46}, "lattice_constants_A": {"r²SCAN+rVV10": [3.238, 5.196], "r²SCAN": [3.248, 5.214], "PBEsol": [3.243, 5.216], "LDA": [3.201, 5.151], "HSE06": [3.261, 5.227]}, "what_explains_them_in_r²SCAN+rVV10": {"c_over_a": 1.605, "mean_u": 0.3819, "least_and_most_buckling_of_a_column_A": [0.45, 0.71], "volume_per_cation_site_A3": 23.58, "density_g_per_cm3": 5.256, "by_element": {"Zn": {"coordination": 3.9, "bond_A": 1.961, "bader_charge_e": 1.28, "born_charge_11_33_e": [2.06, 2.09], "shift_against_O_pm_per_MV_per_cm": 0.38, "shift_against_O_pm_per_percent_of_strain": 1.39}, "Na": {"coordination": 4.0, "bond_A": 2.185, "bader_charge_e": 0.85, "born_charge_11_33_e": [1.0, 1.04], "shift_against_O_pm_per_MV_per_cm": 0.08, "shift_against_O_pm_per_percent_of_strain": 1.43}, "Al": {"coordination": 4.0, "bond_A": 1.795, "bader_charge_e": 2.56, "born_charge_11_33_e": [2.7, 2.73], "shift_against_O_pm_per_MV_per_cm": 0.21, "shift_against_O_pm_per_percent_of_strain": 0.99}, "O": {"coordination": 3.7, "bond_A": 1.944, "bader_charge_e": -1.36, "born_charge_11_33_e": [-2.02, -2.06]}}, "largest_shear_stress_that_the_held_shape_leaves_GPa": 0.2, "effective_polar_frequency_11_33_per_cm": [392, 368], "ions'_part_of_the_permittivity_33": {"linear": 5.4, "between fields of ±1 MV/cm": 5.4}, "with_the_ions_clamped": {"e33_C_per_m2": -0.56, "C33_GPa": 300}, "ions'_part_of_e33_C_per_m2": {"linear": 1.89, "between strains of ±0.5%": 1.89}}}}, "changes": {"from": "ZnO, stress-free", "the wurtzite phase's static permittivity along c": {"r²SCAN+rVV10": -0.03, "r²SCAN": -0.04, "PBEsol": -0.25, "LDA": -0.14, "HSE06": 0.15, "methods_agree_on_the_sign": "no"}, "the wurtzite phase's e33, in C/m²": {"r²SCAN+rVV10": 0.0, "r²SCAN": -0.02, "PBEsol": -0.01, "LDA": 0.03, "HSE06": -0.05, "methods_agree_on_the_sign": "no"}, "the wurtzite phase's d33 with its plane clamped, in pm/V": {"r²SCAN+rVV10": 1.1, "r²SCAN": 0.9, "PBEsol": 1.08, "LDA": 1.23, "HSE06": 0.7, "methods_agree_on_the_sign": "yes"}, "the wurtzite phase's thickness coupling kt², in %": {"r²SCAN+rVV10": 1.4, "r²SCAN": 1.0, "PBEsol": 1.4, "LDA": 1.8, "HSE06": 0.5, "methods_agree_on_the_sign": "yes"}, "the wurtzite phase's C33, in GPa": {"r²SCAN+rVV10": -35, "r²SCAN": -34, "PBEsol": -35, "LDA": -39, "HSE06": -33, "methods_agree_on_the_sign": "yes"}}, "r²SCAN+rVV10_structure_of_the_wurtzite_phase": {"cell_A": [[9.713, 0.0, 0.0], [0.0, 11.215, 0.0], [0.0, 0.0, 10.392]], "fractional_positions": {"Zn": "0.9979 0.0006 0.9981; 0.1671 0.2482 0.9947; 0.9993 0.1659 0.2485; 0.1623 0.4120 0.2517; 0.0021 0.9999 0.4997; 0.1672 0.2503 0.5032; 0.9989 0.1675 0.7508; 0.1720 0.4182 0.7446; 0.0045 0.4985 0.9986; 0.1680 0.7532 0.0004; 0.9998 0.6672 0.2505; 0.1673 0.9186 0.2484; 0.9986 0.5005 0.5062; 0.1587 0.7513 0.5037; 0.0001 0.6669 0.7548; 0.1636 0.9169 0.7520; 0.3354 0.9987 0.9902; 0.5009 0.2489 0.0004; 0.3313 0.1654 0.2455; 0.4974 0.4147 0.2426; 0.4960 0.2515 0.4990; 0.3355 0.1645 0.7485; 0.3279 0.4986 0.0055; 0.5007 0.7462 0.9981; 0.5028 0.9261 0.2481; 0.5046 0.7497 0.5004; 0.5008 0.9147 0.7509; 0.8329 0.2526 0.9990; 0.6669 0.1657 0.2514; 0.6640 0.9992 0.5014; 0.8330 0.2471 0.5013; 0.6650 0.1686 0.7463; 0.8341 0.4163 0.7522; 0.6697 0.4988 0.9969; 0.8340 0.7505 0.9980; 0.8316 0.9181 0.2544; 0.6646 0.4984 0.5035; 0.8346 0.7510 0.5030; 0.6702 0.6673 0.7502; 0.8358 0.9163 0.7473", "Na": "0.3339 0.0024 0.5012; 0.4973 0.4182 0.7605; 0.3341 0.6684 0.7570; 0.6699 0.0037 0.9888", "Al": "0.3345 0.6618 0.2508; 0.3302 0.4993 0.4937; 0.8348 0.4187 0.2535; 0.6684 0.6628 0.2546", "O": "0.9972 0.9997 0.1898; 0.1626 0.2521 0.1856; 0.0004 0.1700 0.4372; 0.1742 0.4266 0.4397; 0.9998 0.0046 0.6881; 0.1654 0.2501 0.6916; 0.9976 0.1686 0.9426; 0.1679 0.4162 0.9380; 0.9859 0.4935 0.1969; 0.1814 0.7384 0.2019; 0.9959 0.6617 0.4367; 0.1520 0.9070 0.4305; 0.0007 0.4995 0.6923; 0.1510 0.7561 0.6864; 0.0028 0.6643 0.9497; 0.1640 0.9163 0.9463; 0.3336 0.9978 0.1857; 0.5021 0.2506 0.1934; 0.3298 0.1871 0.4279; 0.4873 0.4303 0.4363; 0.3316 0.9973 0.7116; 0.4984 0.2392 0.6817; 0.3343 0.1686 0.9428; 0.4990 0.4212 0.9797; 0.3269 0.5090 0.2043; 0.5026 0.7209 0.2063; 0.3330 0.6514 0.4261; 0.5143 0.9053 0.4294; 0.3209 0.4970 0.6585; 0.5172 0.7536 0.6814; 0.3315 0.6639 0.9706; 0.4895 0.9039 0.9401; 0.6710 0.0021 0.1985; 0.8319 0.2694 0.1963; 0.6662 0.1698 0.4403; 0.8340 0.4167 0.4249; 0.6694 0.0005 0.6910; 0.8358 0.2530 0.6875; 0.6684 0.1887 0.9319; 0.8370 0.4208 0.9439; 0.6851 0.5067 0.2067; 0.8171 0.7404 0.1967; 0.6711 0.6618 0.4244; 0.8336 0.9157 0.4425; 0.6823 0.5060 0.6842; 0.8362 0.7487 0.6892; 0.6687 0.6640 0.9450; 0.8508 0.9062 0.9329"}}, "run_times": ["one phase's search with PET-MAD, and its r²SCAN+rVV10 relaxations in our DFT code, 2 runs (96 atoms): 85 to 172 s each on 8 vCPUs (Intel Xeon).", "r²SCAN+rVV10 relaxations and responses to fields and strains, for 1 phase, in our DFT code (96 atoms): 5,889 s on 16 vCPUs (Intel Xeon).", "the phases relaxed again in r²SCAN, in our DFT code, with steps from PET-MAD (96 atoms): 55 s on 8 vCPUs (Intel Xeon).", "r²SCAN relaxations and responses to fields and strains, for 1 phase, in our DFT code (96 atoms): 3,098 s on 16 vCPUs (AMD EPYC).", "the phases relaxed again in PBEsol, in our DFT code, with steps from PET-MAD (96 atoms): 120 s on 8 vCPUs (Intel Xeon).", "PBEsol relaxations and responses to fields and strains, for 1 phase, in our DFT code (96 atoms): 2,435 s on 16 vCPUs (AMD EPYC).", "the phases relaxed again in LDA, in our DFT code, with steps from PET-MAD (96 atoms): 54 s on 8 vCPUs (Intel Xeon).", "LDA relaxations and responses to fields and strains, for 1 phase, in our DFT code (96 atoms): 4,325 s on 16 vCPUs (Intel Xeon).", "HSE06 relaxations and responses to fields and strains, for 1 phase, in our DFT code (96 atoms): 15,696 s on 16 vCPUs (Intel Xeon)."]}